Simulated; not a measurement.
{"formula": "Mn15Si26", "space_group": "I-42d", "property": "relaxed structure and ground state", "method": {"name": "revPBE", "program": "dft", "in_general": "The crystal is relaxed with density functional theory in a plane-wave PAW code, using revPBE, a GGA functional, with spin. DFT starts from a learned potential's guess (PET-MAD or PET-OMat) where that lies near the starting structure, and from the starting structure too where the guess goes far. A few collinear magnetic orders are tried wherever a moment survives, and the relaxation keeps the starting symmetry unless such an order lowers it. All this is at 0 K, for perfectly ordered crystals, without zero-point energy, spin–orbit coupling, a Hubbard U or long-range dispersion forces."}, "values": {"volume_Å3_per_atom": 12.1, "density_g_per_cm3": 5.2, "formation_energy_eV_per_atom": -0.387, "band_gap_eV": 0.0, "magnetic_order": "ferromagnetic", "net_spin_moment_μB_per_formula_unit": 0.67, "largest_atomic_spin_moment_μB": 0.15}, "structure": {"cell": {"a": 5.513, "c": 65.28}, "sites": [["Mn", "4a", 0, 0, 0], ["Mn", "8c", 0, 0, 0.0662], ["Mn", "8c", 0, 0, 0.1336], ["Mn", "8c", 0, 0, 0.1988], ["Mn", "8c", 0, 0, 0.2673], ["Mn", "8c", 0, 0, 0.3318], ["Mn", "8c", 0, 0, 0.4011], ["Mn", "8c", 0, 0, 0.4652], ["Si", "8d", 0.3469, 0.25, 0.125], ["Si", "16e", 0.1544, 0.6964, 0.2197], ["Si", "16e", 0.1532, 0.2111, 0.8956], ["Si", "16e", 0.153, 0.7293, 0.4896], ["Si", "16e", 0.1629, 0.1681, 0.433], ["Si", "16e", 0.1564, 0.1846, 0.1647], ["Si", "16e", 0.1592, 0.6752, 0.9511]], "relaxed_in": "revPBE", "starting_structure": "a measured one from the Crystallography Open Database", "before_relaxation": {"space_group": "I-42d", "cell": {"a": 5.531, "c": 65.311}, "sites": [["Mn", "4a", 0, 0, 0], ["Mn", "8c", 0, 0, 0.0653], ["Mn", "8c", 0, 0, 0.133], ["Mn", "8c", 0, 0, 0.1996], ["Mn", "8c", 0, 0, 0.2669], ["Mn", "8c", 0, 0, 0.3326], ["Mn", "8c", 0, 0, 0.4013], ["Mn", "8c", 0, 0, 0.4644], ["Si", "8d", 0.3479, 0.25, 0.125], ["Si", "16e", 0.1485, 0.6811, 0.2189], ["Si", "16e", 0.1523, 0.2256, 0.8937], ["Si", "16e", 0.1555, 0.7161, 0.4881], ["Si", "16e", 0.1566, 0.1657, 0.432], ["Si", "16e", 0.1591, 0.1878, 0.1652], ["Si", "16e", 0.1642, 0.6833, 0.952]]}}, "measured": ["The calculation began from the structure of COD 2310427 (Knott et al., Acta Crystallographica, 1967)."], "notes_on_the_results": {"notes": ["Relaxed Mn₁₅Si₂₆: space group I-42d, 82 atoms in the primitive cell, 12.10 Å³ per atom, 5.20 g/cm³", "Neighbours: Mn1, Mn3, Mn5, Mn7 and Mn8 have 8 Si at 2.30 to 2.55 Å and 4 Mn at 2.96 to 2.98 Å. Mn2 has 10 Si (4 at 2.29 to 2.31 and 6 at 2.61 to 2.88 Å) and 4 Mn (2 at 2.93 and 2 at 2.94 Å). Mn4 has 8 Si (2 at 2.29, 2 at 2.32 and 4 at 2.60 Å) and 4 Mn (2 at 2.93 and 2 at 2.96 Å). Mn6 has 8 Si at 2.29 to 2.58 Å and 4 Mn (2 at 2.94 and 2 at 2.97 Å). Si1 has 4 Mn (2 at 2.35 and 2 at 2.42 Å) and 2 Si at 2.70 Å. Si2 and Si6 have 5 Mn at 2.31 to 2.72 Å and 4 Si at 2.46 to 2.75 Å. Si3 has 5 Mn (4 at 2.33 to 2.51 and 1 at 2.88 Å) and 7 Si at 2.54 to 2.89 Å. Si4 has 4 Mn at 2.34 to 2.47 Å and 6 Si at 2.62 to 2.87 Å. Si5 and Si7 have 5 Mn at 2.29 to 2.61 Å and 5 Si at 2.44 to 2.76 Å.", "Formation energy: −0.387 eV per atom, from α-Mn (space group I-43m, taken as ferrimagnetic, unlike the real metal) and Si (space group Fd-3m).", "Magnetism: undecided, since a doubled cell would be over our limit of 160 atoms, and so spins that are one cell apart couldn't be opposed, as in Mn–Mn pairs at 5.51 Å. The results here are for the lowest order that was found without doubling the cell, which is ferromagnetic, with a net moment of 0.67 μB per formula unit (μ₀M = 0.016 T). There too, the lowest states are too close to rank with confidence. The moments within atomic spheres, whose radii are about 0.4 of each atom's shortest bond and so grow with it, are Mn2 0.15, Mn4 0.12, Mn6 0.08, Mn8 0.04 μB. DFT often gives a metal weak moments that the real one lacks, so these may not be real.", "No state is clearly lower than this one, of those found from 21 collinear starts. On the structure relaxed from parallel spins, rougher runs with fewer k-points give the states these energies in meV per magnetic atom: parallel, 0; no moments, +1.1. With the full k-points, and relaxed only where that promised a gain, the best other state lies 1.1 meV per magnetic atom higher. One rougher run, whose opposed spins are slight within the atomic spheres, ended 0.5 meV per magnetic atom above parallel spins, and isn't counted among the other states. The atoms that count as magnetic here are 2/5 of the Mn.", "Band gap (revPBE): none, so it is a metal. Its Fermi level lies about 0.1 eV below a gap of about 0.7 eV, with 2 holes between them for every 82 atoms. The density of states at the Fermi level, averaged over about 0.1 eV, is 0.42 per eV per atom. Its spin polarisation is 50%, in favour of the minority spin. It is on the verge of being a half-metal, and isn't counted as one: the majority spin has a gap of 0.83 eV, with the Fermi level within 0.05 eV of its lower edge."]}, "run_times": {"this_calculation": ["The learned potential PET-OMat, first guess at the structure, which DFT may not use (82 atoms): 13 s on 4 vCPUs (AMD EPYC).", "revPBE single point, 19 runs (82 atoms): from 24 s (49 k-points, light settings) to 6.3 min (121 k-points) on 16 vCPUs, summing to 55 min.", "revPBE relaxation, 3 runs (82 atoms, 49 k-points, spin-polarised): from 3.7 min (7 steps) to 5.2 min (6 steps) on 16 vCPUs (Intel Xeon), summing to 13 min.", "revPBE single point, with its SCF unconverged, 2 runs (82 atoms, 49 k-points, spin-polarised, light settings): 20 to 28 min each on 16 vCPUs (Intel Xeon).", "revPBE single point, 4 runs (82 atoms, 49 k-points, spin-polarised, light settings): 15 to 47 min each on 32 vCPUs (Intel Xeon), summing to 2.1 h.", "revPBE single point, 2 runs (82 atoms, 49 k-points, spin-polarised, light settings): 11 to 35 min each on 16 vCPUs.", "revPBE single point with band energies, 2 runs (82 atoms, 121 k-points, spin-polarised): 6.7 min (bands at 23 k-points) and 10 min (bands at 55 k-points) on 16 vCPUs (Intel Xeon).", "Together these used 116 vCPU-hours."]}}